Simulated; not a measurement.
{"film": "amorphous In–Ga oxide (In:Ga = 1:5)", "defect": "one N in place of an O", "series": "N atoms in place of O in amorphous In–Ga oxide (In:Ga = 1:5), from site to site", "method": "Plane-wave PAW DFT in our DFT code, at the one k-point (¼, ¼, ¼) and at the film's own fixed lattice. r²SCAN found the structures, with the middle of a smooth cutoff at 330 eV in the searches and then at 540 eV. HSE06, DD-PBE0 and HISS are single points at those structures, at 510 eV. DD-PBE0 has 1/ε∞ = 0.298 of exact exchange, by the film's calculated ε∞, and HISS is a double range-separated hybrid. An even number of electrons was relaxed without spin, and then tested for a lower magnetic state in r²SCAN, but not in the hybrids. \"HSE06, relaxed\" is no single point, but has each structure converged again in HSE06. At each charge DFT relaxed starting structures about the site. Where a first round of those gave a form of the wanted sort, with an even number of electrons, a learned potential proposed more. The lowest form of that sort was taken, which needn't be the lowest in the cell. Where hops were searched, it then settled, step by step, into any lower minimum that it reaches with its charge kept, either over less than 0.2 eV or, if that minimum is no hop away, by a way no higher than its lowest hop. The film wasn't annealed about it. At −1 it's the ion N³⁻ at the chosen O's site, or within 2.5 Å of it. At 0 that N has one hole, and at +1 it's bonded to a neighbouring O, wherever the two then lie. A lone N with two holes, or one that is bonded to several O, wasn't searched. A single hole counts as trapped if two atoms have at least 0.45 of its spin in r²SCAN, by Hirshfeld's moments. r²SCAN tends to spread a hole, and to distort the film too little about it. It may find none where a hybrid would, and the hybrids' single points may bind one too weakly. That, or a missed form, would make the correlation energy U too low. A formation energy has the Fermi level at the same method's conduction edge, counts N from ½N₂ and O from ½O₂ at rest, and has Kumagai and Oba's correction for a charge's images. A level (q/q′) is the Fermi level at which those charges' lowest forms tie. Unless they say otherwise, levels are counted from the same method's conduction edge in the perfect cell, with its atoms at rest, so a positive one is in the band. The valence edge is that cell's highest filled level, and a level under it means that the holes would rather be in the band. Two charges' forms may lie at different places, and what is calculated from both then includes the energy of that move. The edges are from a 2×2×2 mesh through Γ. Electrons that spread over more than a quarter of the atoms are the band's, and give no value. Atoms' charges and spins, lengths and harmonic wavenumbers are r²SCAN's, the last with all but the defect's own atoms held. A free energy adds the ideal gases, those atoms' modes and an O₂'s spin states, less the chosen O's three modes for each O of the film that those atoms include or replace, and no other change in the film's vibrations or edges. To see whether the glass itself had relaxed, each of r²SCAN's forms was undone and relaxed, which can miss a gain. A form one hop away wasn't, and may include one. It's the end of a hop that was recorded, and others may end lower. In, Ga and Zn count as bonded to O, F or N within 2.65, 2.35 and 2.5 Å, and to Cl within 0.35 more. Two anions are bonded within 2.1 Å, or 2.3 with Cl. A metal's count of O leaves out an added O₂. Its bond to O is broken or made if it passes that length by 0.15 Å on both sides. Coordinates are in Å from the middle of the defect's anions, or from the O that has most of a lone hole, as are a form's distances to the chosen site and to other forms. The film's change leaves out any atom that is added or taken out, with its bonds.", "film's_making": "The film is modelled by 8 cubic, periodic and stoichiometric cells of 180 atoms, with no surface and no hydrogen of their own. A learned potential cooled each from a melt, at 10 K/ps from 1,900 to 700 K, at no pressure. r²SCAN relaxed the cells to zero pressure, though a cube keeps a shear stress of about 1 GPa, and aged them: it put a vacancy (neutral, and +2) or a proton at each O, or a hydride beside each metal atom, relaxed, undid that and relaxed again, and kept any form that was over 0.04 eV lower with no O–O or metal–metal bond. A wider search can still find lower ones. A sputtered or ALD film isn't made so, and its structure may differ.", "known_errors": "At 30 sites of ten such defects in three compositions, r²SCAN's search was repeated with up to twice the starts and other random shakes. Of their 55 forms, 51 kept their energy within 0.05 eV. The other four differed by 0.3 to 0.5 eV (20 to 35% of r²SCAN's mean gap), two each way, so a search can miss a lower form. In cells four times as large, relaxed again in r²SCAN at the lower cutoff and with no new search, 55 formation energies moved by 0.13 eV, and 39 levels by 0.12 (root mean squares; both about 9% of that gap). Those of charged added O, of two holes and of two trapped electrons moved by up to 0.5. At the same structures, 16 r²SCAN levels differed in VASP by 0.04 eV, and 47 formation energies by 0.08 (root mean squares; 3 and 6% of that gap). From each method's conduction edge, 27 two-electron levels of added O, and of N, F or Cl in an O's place, lay on average 0.60 eV higher in r²SCAN than in the RPA with G₀W₀'s edge, and 0.42 higher in HSE06 (20 and 14% of G₀W₀'s gap). DD-PBE0's and HISS's differed from the RPA's by 2 and 4% of it (root mean squares).", "lab_check": "No energy or level of this defect in an amorphous film was compared with a measurement, so those and their trends with composition are unchecked. In crystals, the enthalpies of making Zn₃N₂, GaN and InN from their metals' oxides and N₂, with O₂ given off, were compared with measured ones, at 298 K and with r²SCAN's harmonic modes. HSE06's were 8% too low (0.39 eV for each N; a root mean square), which misses our bar of 0.2 eV, DD-PBE0's 8%, r²SCAN's 6% and HISS's 3%. HSE06's changes between metals were off by 22% of the measured changes, within our bar of 50%. In crystalline ZnO, the (0/−1) level's depth under the conduction edge was compared with a measured optical threshold. HSE06's was 45% too shallow (0.95 eV), which misses our bar of 0.3 eV, r²SCAN's 72%, DD-PBE0's 30% and HISS's 27%, though a threshold can overstate a level's depth. There HSE06 puts most of the neutral form's hole on N, as is observed. The level's change between oxides is unchecked. HSE06's gap of amorphous InGaZnO₄ is 21% under measured ones, and DD-PBE0's and HISS's are 8 to 9% over.", "cell": {"atoms": "In12 Ga60 O108", "side_Å": 13.13, "film's_density_g/cm³": 5.5}, "site": "cell 6, site 101 (InGa2), an O that was chosen at random, apart from its cell's others", "that_O_in_the_perfect_film": {"its_metals_(and_how_many_O_each_has)": "Ga at 1.85 Å (4 O), Ga at 1.86 Å (4 O), In at 2.18 Å (6 O)", "Bader_charge_e": -1.3, "electron's_potential_energy_over_the_mean_at_O_eV": 0.35, "atoms_within_3.5_Å_of_it_xyz": "O 0.00 0.00 0.00; Ga 0.57 0.54 1.68; Ga 0.21 -1.79 -0.46; In 0.57 0.68 -1.99; O 1.68 -1.43 -1.50; O -2.58 1.35 0.41; O 2.19 1.54 1.26; O 0.50 -2.74 1.06; O 0.89 2.69 -1.12; O -1.35 -2.57 -0.96; O -0.42 1.69 2.62; O -1.15 1.85 -2.33; O 1.13 -0.75 2.90; Ga -2.62 1.25 -1.46"}, "cell's_gap_eV": {"r²SCAN": 1.68, "HSE06": 2.79, "DD-PBE0": 3.98, "HISS": 3.78, "HSE06, relaxed": 2.84}, "calculated_static_permittivity_in_the_correction": 11.8, "charges": [{"charge": "+1", "starting_structures": "33", "it_is": "N bonded to an O", "bonds": ["O–N at 1.470 Å"], "its_anions": [{"atom": "O", "its_metals_(and_how_many_O_each_has)": "Ga at 1.85 Å (4 O)", "Bader_charge_e": -0.86}, {"atom": "N", "its_metals_(and_how_many_O_each_has)": "Ga at 1.93 Å (3 O), Ga at 1.93 Å (3 O), In at 2.28 Å (5 O)", "Bader_charge_e": -0.92}], "from_the_chosen_site_Å": 1.07, "film's_change": {"furthest_move": "O by 1.18 Å", "move_over_0.5_Å": "2 O", "bonds_broken": "2 Ga–O", "bonds_made": "1 Ga–O"}, "atoms_within_3.5_Å_xyz": "O -0.68 0.26 0.06; N 0.68 -0.26 -0.06; Ga -1.36 0.64 -1.63; Ga 1.48 0.14 1.66; Ga 0.98 -2.13 -0.45; In 1.63 0.26 -2.07; O -0.08 1.44 -2.60; O 0.51 1.24 2.66; O -1.85 -0.99 -2.38; O 1.85 2.29 -1.20; O -0.50 -3.00 -1.02; Ga -2.23 -2.24 -1.05; O -2.93 -1.53 0.46; O 2.55 -1.68 -1.36; O -2.81 1.59 -1.00; Ga -2.04 2.79 0.47", "its_own_atoms'_wavenumbers_cm⁻¹": [900, 664, 555, 526, 326, 220], "highest_filled_Kohn–Sham_level,_where_it's_over_the_valence_edge_and_lies_at_the_defect,_from_the_conduction_edge_eV": {"r²SCAN": -1.27, "HSE06": -2.3, "DD-PBE0": -3.46, "HISS": -3.22, "HSE06, relaxed": -2.28}, "formation_energy_eV": {"r²SCAN": 4.94, "HSE06": 5.12, "DD-PBE0": 5.71, "HISS": 5.82, "HSE06, relaxed": 5.14}, "of_which_the_images'_correction_in_r²SCAN_eV": 0.12, "to_add_for_a_free_energy_eV": {"against": "1 bar of N₂ and 0.2 bar of O₂", "100 °C": -0.06}}, {"charge": "0", "starting_structures": "8, of which 1 shared their charge with a band, or had no bond to hold it", "its_anions": [{"atom": "N", "its_metals_(and_how_many_O_each_has)": "Ga at 1.90 Å (3 O), Ga at 1.90 Å (3 O), In at 2.19 Å (5 O)", "Bader_charge_e": -1.16, "spin": 0.77}], "atoms_with_at_least_0.1_of_the_hole's_spin": [{"atom": "N", "its_metals_(and_how_many_O_each_has)": "Ga at 1.90 Å (3 O), Ga at 1.90 Å (3 O), In at 2.19 Å (5 O)", "Bader_charge_e": -1.16, "spin": 0.77, "is_the_defect's_own_atom": true}], "from_the_chosen_site_Å": 0.05, "film's_change": {"furthest_move": "O by 0.09 Å"}, "atoms_within_3.5_Å_xyz": "N 0.00 0.00 0.00; Ga 0.11 -1.85 -0.43; Ga 0.55 0.53 1.74; In 0.52 0.68 -2.01; O 1.63 -1.46 -1.42; O -2.57 1.30 0.42; O 2.17 1.52 1.30; O 0.45 -2.83 1.07; O 0.88 2.71 -1.14; O -1.42 -2.64 -0.96; O -0.42 1.65 2.73; O -1.20 1.86 -2.34; O 1.11 -0.80 2.94; Ga -2.65 1.22 -1.46", "formation_energy_eV": {"r²SCAN": 4.4, "HSE06": 4.47, "DD-PBE0": 4.48, "HISS": 4.56, "HSE06, relaxed": 4.47}}, {"charge": "−1", "starting_structures": "25", "it_is": "a nitride ion", "its_anions": [{"atom": "N", "its_metals_(and_how_many_O_each_has)": "Ga at 1.89 Å (3 O), Ga at 1.91 Å (3 O), Ga at 2.17 Å (4 O), In at 2.18 Å (5 O)", "Bader_charge_e": -1.59}], "from_the_chosen_site_Å": 0.37, "film's_change": {"furthest_move": "Ga by 0.74 Å", "move_over_0.5_Å": "1 Ga", "bonds_made": "1 Ga–O"}, "atoms_within_3.5_Å_xyz": "N 0.00 0.00 0.00; Ga 0.39 -1.82 -0.32; Ga 0.69 0.44 1.73; Ga -1.81 0.87 -0.81; In 0.94 0.61 -1.86; O -2.21 1.22 0.99; O 1.95 -1.57 -1.31; O -0.84 1.78 -2.10; O -1.10 -2.77 -0.80; O 2.42 1.43 1.38; O 0.72 -2.82 1.18; O -2.41 -0.61 -1.94; O 1.30 2.68 -1.07; O 0.01 1.55 2.96; O 1.33 -0.86 3.01; O 0.20 -1.01 -3.26", "its_own_atoms'_wavenumbers_cm⁻¹": [678, 587, 439], "highest_filled_Kohn–Sham_level,_where_it's_over_the_valence_edge_and_lies_at_the_defect,_from_the_conduction_edge_eV": {"r²SCAN": -1.07, "HSE06": -2.01, "DD-PBE0": -3.13, "HISS": -2.82, "HSE06, relaxed": -2.03}, "formation_energy_eV": {"r²SCAN": 4.08, "HSE06": 3.88, "DD-PBE0": 3.47, "HISS": 3.87, "HSE06, relaxed": 3.84}, "of_which_the_images'_correction_in_r²SCAN_eV": 0.12, "to_add_for_a_free_energy_eV": {"against": "1 bar of N₂ and 0.2 bar of O₂", "100 °C": -0.05}}], "between_the_charges'_forms_in_r²SCAN_Å": {"+1 and 0": 1.1, "+1 and −1": 0.8, "0 and −1": 0.4}, "levels_from_the_conduction_edge_eV": {"(+1/−1)": {"r²SCAN": -0.43, "HSE06": -0.62, "DD-PBE0": -1.12, "HISS": -0.98, "HSE06, relaxed": -0.65}, "(+1/0)": {"r²SCAN": -0.54, "HSE06": -0.65, "DD-PBE0": -1.22, "HISS": -1.27, "HSE06, relaxed": -0.67}, "(0/−1)": {"r²SCAN": -0.32, "HSE06": -0.6, "DD-PBE0": -1.01, "HISS": -0.69, "HSE06, relaxed": -0.63}}, "those_levels_over_the_valence_edge_eV": {"(+1/−1)": {"r²SCAN": 1.25, "HSE06": 2.17, "DD-PBE0": 2.86, "HISS": 2.8, "HSE06, relaxed": 2.19}, "(+1/0)": {"r²SCAN": 1.14, "HSE06": 2.15, "DD-PBE0": 2.76, "HISS": 2.51, "HSE06, relaxed": 2.18}, "(0/−1)": {"r²SCAN": 1.36, "HSE06": 2.2, "DD-PBE0": 2.97, "HISS": 3.09, "HSE06, relaxed": 2.21}}, "correlation_energy_U,_the_second_electron's_level_less_the_first's_eV": {"r²SCAN": 0.22, "HSE06": 0.05, "DD-PBE0": 0.21, "HISS": 0.58, "HSE06, relaxed": 0.04}, "stablest_of_these_charges_at_the_conduction_edge,_before_any_hop": {"r²SCAN": "−1", "HSE06": "−1", "DD-PBE0": "−1", "HISS": "−1", "HSE06, relaxed": "−1"}, "those_methods_agree_on_it": true, "formation_energy_of_this_site's_bare_vacancy,_before_any_settling_elsewhere,_by_charge_eV": {"+2": {"r²SCAN": 5.04, "HSE06": 5.39, "DD-PBE0": 6.46, "HISS": 6.52, "HSE06, relaxed": 5.45}, "0": {"r²SCAN": 3.82, "HSE06": 3.62, "DD-PBE0": 3.69, "HISS": 3.91, "HSE06, relaxed": 3.62}}, "energy_of_filling_it_from_½N₂,_with_electrons_at_the_conduction_edge_eV": {"from charge 0 to −1": {"r²SCAN": 0.26, "HSE06": 0.26, "DD-PBE0": -0.22, "HISS": -0.04, "HSE06, relaxed": 0.22}, "from charge +2 to −1": {"r²SCAN": -0.96, "HSE06": -1.51, "DD-PBE0": -2.99, "HISS": -2.65, "HSE06, relaxed": -1.61}}, "note_on_the_runs": "A run of rough relaxations has up to four, with the time of all and the steps of the longest.", "run_times": ["rough r²SCAN relaxations of a search, in our DFT code, 28 runs (180 atoms): 74 to 1,550 s each on 4 vCPUs (AMD EPYC, Intel Xeon).", "relaxations with a learned potential, and not DFT, 2 runs (180 atoms): 5 to 6 s each on one shared H100.", "r²SCAN relaxation and single point, in our DFT code, 4 runs (180 atoms): 288 to 899 s each on 8 vCPUs (Intel Xeon).", "single points in HSE06, DD-PBE0, HISS, with the search for lower states, in our DFT code, 4 runs (180 atoms): 41 to 112 s each on one H100.", "HSE06 relaxation and single point, in our DFT code, 4 runs (180 atoms): 25 to 61 s each on one H100.", "r²SCAN force constants by finite differences, in our DFT code, 3 runs (180 atoms): 239 to 1,249 s each on 8 vCPUs (AMD EPYC, Intel Xeon).", "the molecule N₂ in each method, with its modes, in our DFT code (2 atoms): 297 s on 8 vCPUs (AMD EPYC).", "the molecule O₂ in each method, in our DFT code (2 atoms): 52 s on one H200.", "single points in r²SCAN, HSE06, DD-PBE0, HISS, with the search for lower states, in our DFT code (180 atoms): 153 s on one H100.", "single points in HSE06, with the search for lower states, in our DFT code (180 atoms): 43 s on one H100."]}